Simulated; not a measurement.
{"formula": "Sn2GeSi", "space_group": "I-42d", "property": "electronic permittivity and Born charges", "method": {"name": "HSE06 perturbation theory, with the ions held, on the structure from r²SCAN", "program": "dft", "known_error": "In our tests of HSE06 on 19 crystals without moments, the electronic permittivity was typically 2% from the measured one, and at worst 35% too low."}, "notes": ["The structure's stability wasn't tested in HSE06.", "The remaining notes are on the crystal's structure and ground state.", "The ground state's two gaps alone don't show whether spin–orbit coupling has inverted the bands.", "With spin–orbit coupling a gap in r²SCAN is usually too narrow, unless the bands are inverted, so it needn't be nearer the real one than the gap without."], "caution": "Some of these results are doubtful; see the notes after them.", "values": {"electronic_permittivity": null, "refractive_index": null, "principal_refractive_indices": null, "birefringence": null, "reflectance_below_the_gap": null, "electronic_polarisability_Å3_per_formula_unit": null, "electronic_permittivity_tensor": null, "born_charges_e": null}, "structure": {"cell": {"a": 6.071, "c": 12.134}, "sites": [["Sn", "8d", 0.2558, 0.25, 0.125], ["Ge", "4a", 0, 0, 0], ["Si", "4b", 0, 0, 0.5]], "relaxed_in": "r²SCAN", "starting_structure": "a calculated one from the Alexandria database"}, "ground_state": {"method": "r²SCAN", "program": "dft", "energy_above_hull_meV_per_atom": 91, "magnetic_order": "none"}, "notes_on_the_results": {"notes": ["The numbers that follow are only as calculated, and are too unsure to count as results. The response to a field didn't converge with the k-points of our usual mesh, and no finer one was run.", "Electronic permittivity ε∞, with the ions held: 13.95 in the plane of a and b and 13.94 along c, with a mean of 13.95. Well below the gap and above the vibrations, the mean gives a refractive index of 3.735, and the birefringence is 0.001, with the lower index for a field along c.", "Born charges in e, as means over directions: Sn +0.89 (principal values +0.74, +0.89 and +1.05), Ge −0.66, Si −1.12.", "Where the gap without exact exchange is narrow or closed, as it is here, HSE06's electronic permittivity can be far off.", "Spin–orbit coupling may invert the bands, and these values, which leave it out, could then be far off.", "The remaining notes are on the crystal's structure and ground state.", "In r²SCAN, a gap as narrow as this crystal's is often half the real one, or less."]}, "run_times": {"this_property": ["HSE06 single point (8 atoms, 32 k-points): 17 s on 16 vCPUs (AMD EPYC).", "HSE06 DFPT permittivity and Born charges with their ground state (8 atoms, 32 k-points): 9.8 min on 16 vCPUs (AMD EPYC).", "Together these used 2.7 vCPU-hours."]}}